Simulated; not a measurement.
{"formula": "Cs2Mg2BiSb", "space_group": "P4mm", "property": "band gap", "method": {"name": "HSE06, without phonons or spin–orbit coupling, but for the values that name the coupling", "program": "dft", "known_error": "In our tests on 56 compounds of Tl, Pb or Bi, HSE06 without spin–orbit coupling missed the measured gap by 0.5 eV on average, and was usually too wide."}, "notes": ["The change that spin–orbit coupling makes to the gap is from HSE06 made self-consistent with it.", "In our tests on 16 gaps under 4 eV, HSE06 with the coupling was 0.2 eV narrower than measured on average, and it can be 1 eV narrower in an ionic crystal.", "The remaining notes are on the crystal's structure and ground state.", "The ground state's two gaps alone don't show whether spin–orbit coupling has inverted the bands."], "values": {"band_gap_eV": 1.23, "gap_type": "indirect", "valence_top_at": "Z", "conduction_bottom_at": "Γ", "least_direct_gap_eV": 1.33, "least_direct_gap_at": "Γ", "band_gap_with_spin_orbit_eV": 0.76, "least_direct_gap_with_spin_orbit_eV": 0.87}, "structure": {"cell": {"a": 4.952, "c": 8.952}, "sites": [["Cs", "1a", 0, 0, 0], ["Cs", "1b", 0.5, 0.5, 0.2835], ["Mg", "2c", 0.5, 0, 0.6463], ["Bi", "1a", 0, 0, 0.46], ["Sb", "1b", 0.5, 0.5, 0.8235]], "relaxed_in": "r²SCAN+rVV10", "starting_structure": "a calculated one from the Open Quantum Materials Database"}, "ground_state": {"method": "r²SCAN+rVV10", "program": "dft", "energy_above_hull_meV_per_atom": 1, "band_gap_eV": 1.05, "band_gap_with_spin_orbit_eV": 0.62, "magnetic_order": "none"}, "run_times": {"this_property": ["HSE06 single point (6 atoms, 64 k-points): 19 s on 16 vCPUs (Intel Xeon).", "HSE06+SOC single point (6 atoms, 64 k-points): 42 s on 16 vCPUs (AMD EPYC).", "Together these used 16 vCPU-minutes."]}}